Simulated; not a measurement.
{"formula": "La2CuGe3", "space_group": "Fmmm", "property": "relaxed structure and formation energy", "method": {"name": "r²SCAN", "program": "dft", "known_error": "On alloys and other crystals with few anions or none in our tests, it missed measured formation enthalpies by 0.05 eV per atom and volumes by 1.5% on average. Its competing phases and elements may have used any of our builds. Put on one zero, their energies agreed within 0.13 meV per atom in nine of ten, but about one magnetic run in fifty ended in another state."}, "notes": ["A learned potential took the relaxation's first steps, and DFT finished it. No distortion of lower symmetry was looked for, except any that an order of spins or orbitals brings, so the crystal may be unstable against one.", "The hull is built from a list of measured and predicted phases of these elements, in the same method. Most of those were relaxed by a learned potential and then loosely by DFT, which in a few left the potential's cell as it was.", "In our tests the cohesive energies of 22 transition metals missed by 0.4 eV per atom on average, and a compound carries its elements' errors in proportion.", "The states at the Fermi level are averaged over about 0.1 eV.", "A label such as La1 counts that element's sites, in the structure's order.", "The formation energy is relative to double hcp La, fcc Cu and diamond Ge."], "values": {"formation_energy_eV_per_atom": -0.825, "energy_above_hull_meV_per_atom": 0, "cohesive_energy_eV_per_atom": 4.72, "band_gap_eV": 0.0, "states_at_fermi_level_per_eV_per_atom": 0.32, "unenhanced_sommerfeld_coefficient_mJ_per_K2_per_mol_of_atoms": 0.74, "density_g_per_cm3": 6.85, "volume_Å3_per_atom": 22.6, "magnetic_order": "none", "dimensions_of_bonding": 3, "is_polar": false, "nearest_neighbours_Å": {"Cu–Ge": 2.34, "La–Ge": 3.26}, "neighbours": {"La1": "8 Ge at 3.26 Å and 4 Cu at 3.29 Å", "La2": "10 Ge (6 at 3.29 and 4 at 3.31 Å) and 2 Cu at 3.33 Å", "Cu": "3 Ge (2 at 2.34 and 1 at 2.36 Å) and 6 La (4 at 3.29 and 2 at 3.33 Å)", "Ge1": "1 Cu at 2.36 Å, 2 Ge at 2.52 Å and 6 La (4 at 3.26 and 2 at 3.29 Å)", "Ge2": "1 Cu at 2.34 Å, 2 Ge at 2.49 and 2.52 Å and 6 La (2 at 3.26, 2 at 3.29 and 2 at 3.31 Å)"}, "lowest_mixture_of_other_formulas": [{"formula": "La3Cu2Ge4", "space_group": "C2/m", "share_of_atoms": 0.6, "formation_energy_eV_per_atom": -0.818, "structure_is_from": "Alexandria"}, {"formula": "La3Ge5", "space_group": "Fdd2", "share_of_atoms": 0.267, "formation_energy_eV_per_atom": -0.855, "structure_is_from": "the Materials Project"}, {"formula": "LaCuGe2", "space_group": "Cmcm", "share_of_atoms": 0.133, "formation_energy_eV_per_atom": -0.678, "structure_is_from": "the Materials Project"}], "energy_above_that_mixture_meV_per_atom": -16}, "structure": {"cell": {"a": 8.42, "b": 8.845, "c": 14.564}, "sites": [["La", "8f", 0.25, 0.25, 0.25], ["La", "8h", 0, 0.2424, 0], ["Cu", "8i", 0, 0, 0.3335], ["Ge", "8i", 0, 0, 0.1713], ["Ge", "16n", 0.2398, 0, 0.4145]], "relaxed_in": "r²SCAN", "before_relaxation": {"source": "a calculated one from the Alexandria database", "space_group": "Fmmm", "cell": {"a": 8.502, "b": 8.772, "c": 14.676}, "sites": [["La", "8f", 0.25, 0.25, 0.25], ["La", "8h", 0, 0.2419, 0], ["Cu", "8i", 0, 0, 0.3335], ["Ge", "8i", 0, 0, 0.171], ["Ge", "16n", 0.2398, 0, 0.4145]]}}, "notes_on_the_results": {"notes": ["Learned potentials relaxed some other structures of this formula and put them higher, and DFT didn't calculate them. The nearest is in space group P-6m2, and is estimated to lie about 70 meV per atom higher.", "The relaxed crystal is itself among the listed phases, one from Alexandria.", "No lower state came from starting with parallel spins."]}, "run_times": {"relaxation_and_ground_state": ["The learned potential PET-MAD, first guess at the structure, which DFT may not use (12 atoms): 12 s on 4 vCPUs (AMD EPYC).", "r²SCAN single point, 4 runs (12 atoms): from 16 s (128 k-points, light settings) to 32 s (128 k-points, spin-polarised, light settings) on 4 vCPUs (AMD EPYC), summing to 88 s.", "r²SCAN single point (12 atoms, 360 k-points): 12 s on 16 vCPUs (AMD EPYC).", "r²SCAN relaxation (12 atoms, 147 k-points, 5 steps): 16 s on 16 vCPUs (AMD EPYC).", "r²SCAN single point with band energies (12 atoms, 192 k-points, bands at 160 k-points): 20 s on 16 vCPUs (AMD EPYC).", "Together these used 19 vCPU-minutes."]}}